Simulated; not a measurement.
{"formula": "Rh4PtIn5", "space_group": "P4/mmm", "property": "plasma frequency and Fermi velocity", "method": {"name": "r²SCAN", "program": "The DFT code and BoltzTraP2 26.3.1", "known_error": "In our tests on 28 metals, its plasma frequencies missed the measured ones by 13% in the median and were mostly too high, most of all in the magnets Fe and FeSn, at 1.7 and 2.6 times the measured."}, "notes": ["BoltzTraP2 interpolated the bands from 816 irreducible k-points. The sums over the Fermi surface are at 300 K, without spin–orbit coupling. The plasma frequency is Drude's, unscreened. All electrons are taken to have one mean free path λ, which isn't calculated. Correlations that make electrons heavier are left out."], "values": {"plasma_frequency_eV": 4.76, "rms_fermi_velocity_1e5_m_per_s": 6.4, "resistivity_times_mean_free_path_1e-16_ohm_m2": 15.6, "lowest_plasma_frequency_eV": 4.47, "highest_plasma_frequency_eV": 5.28, "resistivity_times_mean_free_path_along_best_axis_1e-16_ohm_m2": 13.3, "resistivity_times_mean_free_path_along_worst_axis_1e-16_ohm_m2": 17.0}, "structure": {"cell": {"a": 3.147, "c": 16.86}, "sites": [["Rh", "2g", 0, 0, 0.2049], ["Rh", "2g", 0, 0, 0.402], ["Pt", "1a", 0, 0, 0], ["In", "1d", 0.5, 0.5, 0.5], ["In", "2h", 0.5, 0.5, 0.1053], ["In", "2h", 0.5, 0.5, 0.3032]], "relaxed_in": "r²SCAN", "starting_structure": "a calculated one from the Alexandria database"}, "ground_state": {"method": "r²SCAN", "program": "dft", "energy_above_hull_meV_per_atom": 32, "magnetic_order": "none"}, "notes_on_the_results": {"notes": ["The plasma frequency is 4.47 eV in the ab plane and 5.28 along c, with a root mean square of 4.76. On their own k-mesh, these sums have 0.35 states per eV and atom at the Fermi level.", "The resistivity times λ is 17.0 × 10⁻¹⁶ Ω m² in the ab plane and 13.3 along c, with a harmonic mean of 15.6."]}, "run_times": {"this_property": ["r²SCAN single point with band energies (10 atoms, 324 k-points, bands at 63 k-points): 16 s on 4 vCPUs (AMD EPYC).", "r²SCAN single point with band energies, 6 runs (10 atoms, 324 k-points): from 10 s (bands at 144 k-points) to 22 s (bands at 816 k-points) on 16 vCPUs (AMD EPYC), summing to 98 s.", "BoltzTraP2, band interpolation and Boltzmann transport, 4 runs (10 atoms, 12 bands): from 9 s (330 irreducible k-points) to 13 s (816 irreducible k-points) on 4 vCPUs (AMD EPYC), summing to 45 s.", "Together these used 30 vCPU-minutes."]}}